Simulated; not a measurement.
{"formula": "Li2GeO3", "space_group": "Cmc2_1", "property": "the optical frequencies, with the atoms that move in each", "method": {"name": "lattice dynamics at Γ, starting from the crystal as relaxed in BLYP", "program": "our DFT code", "run_in": "BLYP", "as_run": ["Our DFT code calculated the vibrations at Γ by perturbation theory in BLYP, for the relaxed crystal."], "in_general": "The harmonic frequencies at the zone centre of the primitive cell are calculated in the ground state's own method and magnetic order, for a metal or an insulator. They leave out the longitudinal shift, anharmonicity and the rest of the zone, so they can't show that a crystal is stable. Against 15 or more crystals' measurements, r²SCAN's and HSE06's highest frequency was typically 2 or 3% off, more if soft. Our DFT code gives the force constants, or VASP the forces on displaced atoms, from which our own scripts take them. The scripts impose the crystal's symmetry and the acoustic sum rule, and find the modes."}, "notes": ["Our DFT code calculated the vibrations at Γ by perturbation theory in BLYP, for the relaxed crystal."], "values": {"lowest_optical_vibration_at_Γ_in_cm⁻¹": 151, "highest_vibration_at_Γ_without_the_longitudinal_shift_in_cm⁻¹": 745}, "structure": {"cell": {"a": 9.728, "b": 5.561, "c": 4.987}, "sites": [["Li", "8b", 0.1764, 0.1559, 0], ["Ge", "4a", 0, 0.3211, 0.4846], ["O", "4a", 0, 0.3661, 0.8531], ["O", "8b", 0.1536, 0.1811, 0.3926]], "relaxed_in": "BLYP", "starting_structure": "a measured one from the Crystallography Open Database"}, "notes_on_the_results": {"notes": ["Optical vibrations at Γ in cm⁻¹, each with the element that has the largest share of its kinetic energy: 151 (62% Ge), 167 (54% Ge), 216 (83% O), 230 (80% O), 244 (73% Ge), 244 (41% Li), 276 (49% O), 288 (62% O), 293 (75% O), 308 (55% Li), 311 (61% Li), 328 (53% Li), 329 (85% Li), 337 (73% O), 366 (73% O), 381 (66% O), 385 (68% O), 398 (69% Li), 413 (80% Li), 424 (84% Li), 450 (72% Li), 451 (63% O), 452 (68% Li), 459 (91% Li), 461 (91% Li), 477 (73% Li), 518 (78% O), 611 (94% O), 652 (89% O), 728 (97% O), 743 (79% O), 743 (79% O), 745 (91% O). In a polar crystal these are the transverse frequencies.", "Each element's frequency in cm⁻¹, if one of its atoms moved in every primitive cell, all in step, with the other atoms held, as a root mean square over sites and directions: Li 386, Ge 336 and O 473. The root mean square of all the frequencies at Γ, with the three acoustic ones as zero, is 425 cm⁻¹."]}, "run_times": {"this_calculation": ["Our DFT code, BLYP DFPT Γ-point phonons with their ground state (12 atoms, 72 k-points): 31 s on 16 vCPUs (Intel Xeon)."]}}